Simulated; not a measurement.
{"formula": "CsTbSiS4", "space_group": "P2_12_12_1", "property": "large polarons", "method": {"name": "r²SCAN+rVV10, by Fröhlich's model and Feynman's solution of it, from the band masses, the Born charges and the vibrations at Γ, with the response to a field in r²SCAN", "program": "our DFT code", "known_error": "In our tests on six simple semiconductors and halides, the electrons' coupling lay within 20% of the value that follows from measurements in five (listed by Devreese, arXiv:cond-mat/0004497) and was half of it in CuCl (whose measured phonon we took from memory), and holes, edges of d or f bands and compounds of Pb, Bi or Po weren't tested; none of those tests used our PAW files with 4f in the core."}, "notes": ["With 4f held in the core, the band edges are those of the other electrons, and the real crystal may have a 4f level between them.", "Masses are in electron masses, at the polar phonons' energy from each band edge, and α is the Fröhlich coupling. The model leaves out short-range forces, which can trap a carrier whatever its α.", "Here k is in the reciprocal vectors of the cell that is given.", "The remaining notes are on the crystal's structure and ground state.", "Tb is calculated as trivalent, with its 4f electrons held in the core, so their moment and levels are left out. Its PAW file is pslibrary's, regenerated with an added f projector that was set by agreement with VASP.", "The gap in r²SCAN+rVV10 is usually too narrow, but the 4f levels that are left out, above all Pr's and Tb's, can really lie inside a wide gap, and make the real one narrower still."], "structure": {"cell": {"a": 6.318, "b": 6.667, "c": 17.575}, "sites": [["Cs", "4a", -0.0016, 0.01, 0.0315], ["Tb", "4a", 0.2072, 0.5177, 0.7281], ["Si", "4a", 0.2102, 0.0196, 0.3337], ["S", "4a", 0.0547, 0.5153, 0.0945], ["S", "4a", 0.0666, 0.7477, 0.8544], ["S", "4a", 0.1043, 0.246, 0.8456], ["S", "4a", 0.111, 0.0722, 0.2202]], "relaxed_in": "r²SCAN+rVV10", "starting_structure": "a measured one from the Crystallography Open Database"}, "values": {"electron_frohlich_coupling": 4.31, "electron_polaron_binding_meV": 113, "electron_polaron_mass_m_e": null, "hole_frohlich_coupling": null, "hole_polaron_binding_meV": null, "hole_polaron_mass_m_e": null, "mean_longitudinal_polar_phonon_meV": 25}, "ground_state": {"method": "r²SCAN+rVV10", "program": "our DFT code", "energy_above_hull_meV_per_atom": 0, "magnetic_order_without_4f_moments": "none"}, "notes_on_the_results": {"notes": ["ε∞ is 4.33 and ε₀ is 8.89, and 1/ε∞ − 1/ε₀, as a mean over directions, is 0.117. The longitudinal polar modes that screen most lie between 11 and 69 meV. One mean stands for them only roughly.", "Electrons, at the zone-boundary point k = (0.5, 0, 0.5): the conductivity mass is 1.6, and α uses ⟨√m⟩² = 2.3, over 2 bands. Summed over the polar modes, α is 4.31, and with a mean phonon of 25 meV the length √(ħ/2mω) is 8.3 Å. The polaron is bound by 113 meV, and its mass is 8.5. With the band's anisotropy, the coupling adds to the polaron's mass, to first order, as α = 6.03 would in a round band. The bands' mixing, which is left out, would make the polaron heavier. By direction and band, the masses run from about 0.83 to 78 or more, so one mass stands for them only roughly. The polaron's mass counts as no value, since at so strong a coupling it rises steeply with any error in α, and the carrier may trap itself.", "Holes, at a point near k = (0.33, 0, 0): by our interpolation, one of their bands is flat, or curves the other way, in some direction, so no mass is given, and the model isn't applied.", "Each band within 0.12 eV of an edge is calculated out to 0.4 Å⁻¹ from it, and interpolated smoothly between the calculated directions. The conductivity mass is from the carriers' mean squared speed in those bands, by Boltzmann's weights. Their kT is set to two fifths of the phonons' energy, so that a parabolic band's current would be carried at that energy.", "For the coupling and the range of masses, a band is taken as a parabola in each direction, which understates α and the polaron's mass where it flattens further out. Where it doesn't reach the phonons' energy, the parabola is fitted where it comes nearest to that, and is rough. In the coupling, a split-off band counts by its Boltzmann factor at 300 K, or is left out if it's over 0.04 eV away and flat in some direction. A polaron's mass is the conductivity mass times the factor that Feynman's whole solution gives for the ellipsoid that best fits its band."]}, "run_times": {"this_property": ["Our DFT code, r²SCAN+rVV10 finite-difference Γ-point phonons with their ground state (28 atoms, 12 k-points): 45 min on 16 vCPUs (AMD EPYC).", "Our DFT code, r²SCAN DFPT permittivity and Born charges with their ground state (28 atoms, 12 k-points, 72-point k-mesh for the field's response in a reduced basis): 6.3 min on 16 vCPUs (AMD EPYC).", "Our DFT code, r²SCAN+rVV10 single point with band energies, 5 runs (28 atoms, 12 k-points): from 9 s (bands at 4 k-points) to 62 s (bands at 99 k-points) on 16 vCPUs (AMD EPYC), summing to 2.1 min.", "Our DFT code, r²SCAN+rVV10 single point with band energies (28 atoms, 12 k-points, bands at 1 k-point): 23 s on 4 vCPUs (AMD EPYC).", "Our DFT code, r²SCAN+rVV10 single point with band energies (28 atoms, 12 k-points, bands at 169 k-points): 61 s on 16 vCPUs (Intel Xeon).", "Together these used 14 vCPU-hours."]}}